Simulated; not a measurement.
{"formula": "Ba2PdPt3Sn4", "space_group": "P-4m2", "property": "relaxed structure and formation energy", "method": {"name": "r²SCAN", "program": "our DFT code", "known_error": "On alloys and other crystals with few anions or none in our tests, it missed measured formation enthalpies by 0.05 eV per atom and volumes by 1.5% on average. Its competing phases and elements may have used any of our builds. Put on one zero, their energies agreed within 0.13 meV per atom in nine of ten, but about one magnetic run in fifty ended in another state."}, "notes": ["A learned potential took the relaxation's first steps, and DFT finished it. No distortion of lower symmetry was looked for, except any that an order of spins or orbitals brings, so the crystal may be unstable against one.", "The values with spin–orbit coupling rest on a further run, with no atom moved. All the others leave it out. In our tests on six compounds, our DFT code and VASP differed by 0.01 eV per atom on average in the coupling's effect on the formation energy.", "The hull is built from a list of measured and predicted phases of these elements, in the same method. Most of those were relaxed by a learned potential and then loosely by DFT, which in a few left the potential's cell as it was.", "In our tests the cohesive energies of 22 transition metals missed by 0.4 eV per atom on average, and a compound carries its elements' errors in proportion.", "The states at the Fermi level are averaged over about 0.1 eV.", "A label such as Pt1 counts that element's sites, in the structure's order.", "The formation energy is relative to bcc Ba, fcc Pd (ferromagnetic in r²SCAN, unlike the real metal; the moments lower that metal by about 10 meV per Pd atom), fcc Pt and grey Sn.", "Our list of phases has no other structure of this formula, so none was compared.", "r²SCAN puts grey tin, the reference for Sn, about 0.1 eV per atom too far below white tin, the metal (against the real difference in Mehl et al., arXiv:2010.07168). So a metal's formation energy can be about 0.1 eV too high for each Sn atom, as our fit to measured intermetallics also finds, with a wide scatter. That changes its energy above the hull only where elemental Sn is a competing phase."], "structure": {"cell": {"a": 4.779, "c": 10.633}, "sites": [["Ba", "2g", 0, 0.5, 0.247], ["Pd", "1a", 0, 0, 0], ["Pt", "1b", 0.5, 0.5, 0], ["Pt", "2g", 0, 0.5, 0.6246], ["Sn", "1c", 0.5, 0.5, 0.5], ["Sn", "1d", 0, 0, 0.5], ["Sn", "2g", 0, 0.5, 0.881]], "relaxed_in": "r²SCAN", "before_relaxation": {"source": "a calculated one from the Alexandria database", "space_group": "P-4m2", "cell": {"a": 4.798, "c": 10.792}, "sites": [["Ba", "2g", 0, 0.5, 0.2467], ["Pd", "1a", 0, 0, 0], ["Pt", "1b", 0.5, 0.5, 0], ["Pt", "2g", 0, 0.5, 0.627], ["Sn", "1c", 0.5, 0.5, 0.5], ["Sn", "1d", 0, 0, 0.5], ["Sn", "2g", 0, 0.5, 0.8809]]}}, "values": {"formation_energy_eV_per_atom": -0.848, "energy_above_hull_meV_per_atom": 1, "cohesive_energy_eV_per_atom": 4.67, "band_gap_eV": 0.0, "states_at_fermi_level_per_eV_per_atom": 0.49, "unenhanced_sommerfeld_coefficient_mJ_per_K2_per_mol_of_atoms": 1.16, "density_g_per_cm3": 9.85, "volume_Å3_per_atom": 24.29, "magnetic_order": "none", "formation_energy_with_spin_orbit_eV_per_atom": -0.826, "band_gap_with_spin_orbit_eV": 0.0, "states_at_fermi_level_with_spin_orbit_per_eV_per_atom": 0.48, "dimensions_of_bonding": 3, "is_polar": false, "nearest_neighbours_Å": {"Pd–Sn": 2.7, "Pt–Sn": 2.7, "Ba–Pd": 3.55}, "neighbours": {"Ba": "2 Pd at 3.55 Å, 6 Pt (2 at 3.55 and 4 at 3.64 Å) and 9 Sn (4 at 3.60, 4 at 3.64 and 1 at 3.89 Å)", "Pd": "4 Sn at 2.70 Å, 4 Pt at 3.38 Å and 4 Ba at 3.55 Å", "Pt1": "4 Sn at 2.70 Å, 4 Pd at 3.38 Å and 4 Ba at 3.55 Å", "Pt2": "5 Sn at 2.73 Å and 4 Ba at 3.64 Å", "Sn1 and Sn2": "4 Pt at 2.73 Å, 4 Sn at 3.38 Å and 4 Ba at 3.60 Å", "Sn3": "2 Pd at 2.70 Å, 3 Pt (2 at 2.70 and 1 at 2.73 Å) and 5 Ba (4 at 3.64 and 1 at 3.89 Å)"}, "lowest_mixture_of_other_formulas": [{"formula": "BaPt2Sn2", "space_group": "P2_1/m", "share_of_atoms": 0.5, "formation_energy_eV_per_atom": -0.869, "structure_is_from": "OQMD"}, {"formula": "BaPdPtSn2", "space_group": "P4/nmm", "share_of_atoms": 0.5, "formation_energy_eV_per_atom": -0.829, "structure_is_by_analogy": true}], "energy_above_that_mixture_meV_per_atom": 1}, "notes_on_the_results": {"notes": ["The relaxed crystal is itself among the listed phases, one from Alexandria.", "No lower state came from starting with parallel or opposed spins."]}, "run_times": {"relaxation_and_ground_state": ["The learned potential PET-MAD, first guess at the structure, which DFT may not use (10 atoms): 9 s on 4 vCPUs (AMD EPYC).", "Our DFT code, r²SCAN single point, 10 runs: from 16 s (10 atoms, 128 k-points, light settings) to 68 s (20 atoms, 64 k-points, spin-polarised, light settings) on 4 vCPUs (AMD EPYC), summing to 5.9 min.", "Our DFT code, r²SCAN single point (20 atoms, 64 k-points, spin-polarised, light settings): 27 s on 16 vCPUs (AMD EPYC).", "Our DFT code, r²SCAN relaxation (10 atoms, 192 k-points, 5 steps): 15 s on 16 vCPUs (AMD EPYC).", "Our DFT code, r²SCAN single point with band energies (10 atoms, 192 k-points, bands at 121 k-points): 17 s on 16 vCPUs (AMD EPYC).", "Our DFT code, r²SCAN single point with density of states (10 atoms, 72 k-points, 576-point k-mesh for the density of states): 42 s on 4 vCPUs (AMD EPYC).", "Our DFT code, r²SCAN+SOC single point with density of states (10 atoms, 72 k-points, 576-point k-mesh for the density of states): 33 s on 16 vCPUs (AMD EPYC).", "Together these used 51 vCPU-minutes."]}}